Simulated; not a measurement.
{"formula": "Ca2Ag3RuO6", "space_group": "C2/m", "property": "effective masses", "method": {"name": "r²SCAN without spin–orbit coupling or phonons, as the bare bands' conductivity masses, averaged over each edge's carriers at 300 K", "program": "The DFT code and BoltzTraP2 26.3.1", "known_error": "We have no test on magnets or on bands as narrow as its holes', whose masses depend strongly on the functional, and whose real carriers often hop as small polarons."}, "notes": ["A carrier's mass is the harmonic mean over directions.", "The distance to the next band is the least at one k-point, among the states within 0.1 eV of the edge.", "The moments are held in their order, which a real crystal may have lost at 300 K. Another order, even of nearly the same energy, can halve or double a heavy mass.", "The remaining notes are on the crystal's structure and ground state.", "r²SCAN can choose the wrong magnetic order, or give one to a crystal that really has none."], "caution": "Some of these results are doubtful; see the notes after them.", "structure": {"cell": {"a": 5.742, "b": 9.997, "c": 6.536, "beta": 107.53}, "sites": [["Ag", "2a", 0, 0, 0], ["Ag", "4g", 0, 0.3535, 0], ["Ca", "4h", 0, 0.1668, 0.5], ["Ru", "2d", 0, 0.5, 0.5], ["O", "4i", 0.1537, 0, 0.3288], ["O", "8j", 0.0845, 0.3562, 0.3295]], "relaxed_in": "r²SCAN", "starting_structure": "a calculated one from the Alexandria database"}, "values": {"electron_mass_mₑ": 2.3, "electron_masses_by_direction_mₑ": {"along a": 1.7, "along b": 1.9, "normal to the ab plane": 4.5}, "electron_density_of_states_mass_mₑ": 1.8, "effective_density_of_conduction_states_at_300_K_per_cm3": 6.3e+19, "distance_to_the_next_conduction_band_of_its_spin_eV": 0.53, "hole_mass_mₑ": 3.7, "hole_masses_by_direction_mₑ": {"along b": 3.2, "at 8° from the normal to the bc plane": 3.2, "at 8° from c": 5.4}, "hole_density_of_states_mass_mₑ": 5.0, "effective_density_of_valence_states_at_300_K_per_cm3": 2.8e+20, "distance_to_the_next_valence_band_of_its_spin_eV": 0.01}, "ground_state": {"method": "r²SCAN", "program": "dft", "energy_above_hull_meV_per_atom": 0, "magnetic_order": "antiferromagnetic"}, "notes_on_the_results": {"notes": ["The gap of these bands, 0.86 eV, is well under HSE06's, 1.94, so their edges may be other states than the real ones, or have other shapes.", "The magnetic cell is twice as large as the crystal's primitive cell. That folds the bands, so the next band can be the same one, brought from another wavevector.", "The remaining notes are on the crystal's structure and ground state.", "Without a U, the gap in r²SCAN of a compound with moments on an open d shell can be several times too narrow.", "The ground state leaves out spin–orbit coupling, which is strong on Ru, and can change or remove the moments, and with them the order and any gap."]}, "run_times": {"this_property": ["r²SCAN single point with band energies, 6 runs (24 atoms, 120 k-points, spin-polarised): from 34 s (bands at 1 k-point) to 3.1 min (bands at 208 k-points) on 16 vCPUs (AMD EPYC), summing to 11 min.", "BoltzTraP2, band interpolation and Boltzmann transport (24 atoms, 16 bands, 490 irreducible k-points): 10 s on 4 vCPUs (Intel Xeon).", "Together these used 2.8 vCPU-hours."]}}